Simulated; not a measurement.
{"formula": "Ca2Rh2In3", "space_group": "C2/m", "property": "electric field gradients and quadrupole couplings", "method": {"name": "r²SCAN", "program": "dft", "known_error": "In our tests on 74 crystals, 83 quadrupole couplings of various elements lay typically 10% from the measured ones, and within 25% four times in five, though small ones can be far off."}, "notes": ["The gradients are for atoms at rest. Vzz is the tensor's principal value of largest size. A coupling is the size of eQVzz/h, for the isotope's tabulated quadrupole moment Q (Stone, IAEA, INDC(NDS)-0833, 2021). A site's number counts its element's sites in the structure's order.", "Spin–orbit coupling is left out, which can move the gradients at and beside In. In our tests it moved some heavy elements' by next to nothing, and Bi's in Bi₂Se₃ by over half."], "caution": "Some of these results are doubtful; see the notes after them.", "values": {"sites": {"Ca": {"Vzz_1e21_V_per_m2": -3.18, "asymmetry": 0.15, "isotope": "43Ca", "quadrupole_coupling_size_MHz": 3.14, "highest_NQR_line_MHz": 0.671}, "Rh": {"Vzz_1e21_V_per_m2": -8.26, "asymmetry": 0.57}, "In1": {"Vzz_1e21_V_per_m2": 21.4, "asymmetry": 0.62, "Vzz_axis": "at 83° to its shortest bond (to Rh)", "isotope": "115In", "quadrupole_coupling_size_MHz": 399, "highest_NQR_line_MHz": 64.4}, "In2": {"Vzz_1e21_V_per_m2": -10.2, "asymmetry": 0.52, "Vzz_axis": "at 55° to its shortest bond (to Rh)", "isotope": "115In", "quadrupole_coupling_size_MHz": 190, "highest_NQR_line_MHz": 30.9}}}, "structure": {"cell": {"a": 10.407, "b": 4.231, "c": 7.678, "beta": 112.92}, "sites": [["Ca", "4i", 0.3525, 0, 0.216], ["Rh", "4i", 0.3693, 0, 0.7953], ["In", "2a", 0, 0, 0], ["In", "4i", 0.1362, 0, 0.4485]], "relaxed_in": "r²SCAN", "starting_structure": "a calculated one from the Alexandria database"}, "ground_state": {"method": "r²SCAN", "program": "dft", "energy_above_hull_meV_per_atom": 4, "magnetic_order": "none"}, "notes_on_the_results": {"notes": ["By Löwdin's projections, In1's p orbital along the axis of Vzz holds 0.66 electrons, and the two across it 0.80 each on average; In2's p orbital along the axis of Vzz holds 0.81 electrons, and the two across it 0.71 each on average. These counts move charge from anions to cations, so they compare only between sites with like neighbours, and to about 0.03 electron. In our tests an imbalance of under 0.2 electron followed the gradient poorly.", "At Ca and Rh, a coarser mesh of k-points may change the gradient by up to a quarter, or by 0.04 × 10²¹ V/m² where it is small."]}, "run_times": {"this_property": ["r²SCAN single point with electric field gradients, 2 runs (7 atoms): 16 s (1,323 k-points) and 24 s (2,800 k-points) on 16 vCPUs (AMD EPYC).", "r²SCAN single point (7 atoms, 576 k-points): 11 s on 16 vCPUs (AMD EPYC).", "Together these used 14 vCPU-minutes."]}}